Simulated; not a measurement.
{"formula": "BaLaIr", "space_group": "P-3m1", "property": "one free layer's structure and bands, and the energy to peel it off the crystal", "method": {"name": "r²SCAN+rVV10", "program": "dft", "known_error": "In our tests its exfoliation energies lay within the wide scatter of measurements for three crystals and 35% under the one measurement for a fourth, and of gapless layers only graphene has been compared, whose work function it put 0.3 eV too low."}, "notes": ["The layer's values leave out spin–orbit coupling.", "The layer was relaxed with about 14 Å of vacuum between its images, keeping its symmetry, and wasn't tested for distortions or unstable vibrations. Its cell is converged to about 0.3% by its stress, with any steps made between relaxations in fixed cells.", "The space group and the ground state are the bulk crystal's, as are the sizes of the errors in the later notes, though their warnings about the method hold for the layer too."], "caution": "Some of these results are doubtful; see the notes after them.", "values": {"exfoliation_energy_meV_per_Å2": 23.0, "exfoliation_energy_meV_per_atom": 71, "exfoliation_energy_from_a_better_stacking_meV_per_Å2": 29.4, "layer_band_gap_eV": 0.0, "layer_states_at_fermi_level_per_eV_per_atom": 0.61, "layer_work_function_eV": 2.45, "layer_magnetic_order": "none", "layer_thickness_between_outermost_nuclei_Å": 7.85, "layer_strain_when_freed_percent": 0.3, "layer_spacing_in_the_crystal_Å": 12.49, "shortest_contact_between_layers_Å": 4.59}, "structure": {"free_layer": {"layer_group_in_its_standard_setting": "p-3m1", "cell": {"a": 4.633, "b": 4.633, "gamma": 120.0}, "columns": ["element", "x", "y", "height_Å"], "atoms": [["Ba", 0.0, 0.0, -3.923], ["Ba", 0.0, 0.0, 3.923], ["La", 0.6667, 0.3333, -1.177], ["La", 0.3333, 0.6667, 1.177], ["Ir", 0.3333, 0.6667, -2.065], ["Ir", 0.6667, 0.3333, 2.065]], "relaxed_in": "r²SCAN+rVV10"}, "bulk_crystal": {"cell": {"a": 4.621, "c": 12.49}, "sites": [["Ba", "2c", 0, 0, 0.1837], ["La", "2d", "1/3", "2/3", 0.4054], ["Ir", "2d", "1/3", "2/3", 0.6631]], "relaxed_in": "r²SCAN+rVV10", "starting_structure": "a calculated one from the Alexandria database"}}, "ground_state": {"method": "r²SCAN+rVV10", "program": "dft", "energy_above_hull_meV_per_atom": 60, "magnetic_order": "none"}, "notes_on_the_results": {"notes": ["Those differ slightly, which adds to the error of any difference between the runs, and can by itself fail a check.", "By an estimate from runs of rigid layers, the crystal would gain 6.4 meV/Å² by sliding its layers to another stacking.", "The shortest contact between the crystal's layers is Ba–Ba, which may be partly a chemical bond, unlike those in the van der Waals crystals of our tests."]}, "run_times": {"this_property": ["r²SCAN+rVV10 single point, 14 runs (6 atoms, 864 k-points): 11 to 89 s each on 16 vCPUs (Intel Xeon), summing to 9.6 min.", "r²SCAN+rVV10 single point, 4 runs (6 atoms, 144 k-points, cell with vacuum): from 23 s to 1.8 min (spin-polarised) on 4 vCPUs (Intel Xeon), summing to 4.0 min.", "r²SCAN+rVV10 relaxation in a fixed cell, 3 runs (6 atoms, 144 k-points, cell with vacuum): from 25 s (4 steps) to 34 s (3 steps) on 16 vCPUs (Intel Xeon), summing to 87 s.", "r²SCAN+rVV10 single point with band energies (6 atoms, 144 k-points, bands at 79 k-points, cell with vacuum): 13 s on 16 vCPUs (AMD EPYC).", "Together these used 3.3 vCPU-hours."]}}